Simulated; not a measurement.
{"formula": "InGa7O12", "space_group": "P-1", "property": "elastic stiffness", "method": {"name": "r²SCAN, from the stresses under strains of about 1% with the atoms relaxed, at 0 K", "program": "dft", "known_error": "In our tests of r²SCAN on semiconductors and insulators without moments, the bulk modulus was typically 6% from the measured one (167 crystals), and the shear modulus 4%, mostly too high (57)."}, "notes": ["The constants are the independent ones, in Voigt's notation, with x along a and y in the plane of a and b.", "The first three moduli are a polycrystal's, as Hill's means of Reuss's and Voigt's bounds, and they give the sound speeds and the Debye temperature. The hydrostatic bulk modulus is a single crystal's, in the limit of zero pressure. The minimum conductivity is Cahill's estimate of what vibrations alone would carry in the same solid fully disordered, at high temperature, and isn't the crystal's.", "An elastically stable crystal can still have unstable vibrations.", "The remaining notes are on the crystal's structure and ground state.", "The gap in r²SCAN is typically 20 to 30% too narrow, by our tests."], "values": {"bulk_modulus_GPa": 174, "shear_modulus_GPa": 74.8, "young_modulus_GPa": 196, "poisson_ratio": 0.31, "elastically_stable": true, "elastic_constants_GPa": {"C11": 268, "C12": 108, "C13": 141, "C22": 278, "C23": 140, "C33": 255, "C44": 102, "C55": 94.3, "C66": 66.2, "C14": -7.7, "C15": 22.9, "C16": -24.7, "C24": 27.3, "C25": 2.6, "C26": 12.3, "C34": 3.5, "C35": -8.8, "C36": -14.3, "C45": -18.1, "C46": 0.2, "C56": 8.5}, "density_g_per_cm3": 6.04, "hydrostatic_bulk_modulus_GPa": 172, "bulk_modulus_bounds_GPa": [172, 175], "shear_modulus_bounds_GPa": [69.8, 79.9], "universal_anisotropy_index": 0.74, "bulk_over_shear_modulus": 2.32, "young_moduli_along_x_y_z_GPa": [169, 181, 146], "linear_compressibilities_along_x_y_z_per_TPa": [2.19, 1.91, 1.7], "longitudinal_sound_speed_km_per_s": 6.73, "transverse_sound_speed_km_per_s": 3.52, "mean_sound_speed_km_per_s": 3.94, "debye_temperature_K": 528, "minimum_lattice_thermal_conductivity_W_per_m_K": 1.6}, "structure": {"cell": {"a": 7.648, "b": 7.747, "c": 8.508, "alpha": 72.23, "beta": 75.52, "gamma": 67.08}, "sites": [["In", "2i", 0.0227, 0.2895, 0.2882], ["Ga", "2i", 0.0923, 0.0959, 0.7071], ["Ga", "2i", 0.1645, 0.6662, 0.0469], ["Ga", "2i", 0.2274, 0.4593, 0.4589], ["Ga", "2i", 0.2801, 0.0402, 0.0355], ["Ga", "2i", 0.3498, 0.8414, 0.4509], ["Ga", "2i", 0.4175, 0.4071, 0.7948], ["Ga", "2i", 0.4774, 0.2107, 0.2099], ["O", "2i", 0.0352, 0.3173, 0.536], ["O", "2i", 0.0561, 0.2724, 0.0384], ["O", "2i", 0.1259, 0.8711, 0.1334], ["O", "2i", 0.1369, 0.8988, 0.6093], ["O", "2i", 0.2163, 0.4606, 0.6877], ["O", "2i", 0.2259, 0.4456, 0.2201], ["O", "2i", 0.3023, 0.0197, 0.8104], ["O", "2i", 0.3021, 0.0537, 0.2687], ["O", "2i", 0.3708, 0.6182, 0.8786], ["O", "2i", 0.3724, 0.6361, 0.3702], ["O", "2i", 0.4452, 0.2248, 0.4411], ["O", "2i", 0.4649, 0.1912, 0.973]], "relaxed_in": "r²SCAN", "starting_structure": "an ordered model of a disordered alloy, made by putting other elements into a structure from the Materials Project or the Crystallography Open Database and relaxing it with the learned potential PET-OMat"}, "ground_state": {"method": "r²SCAN", "program": "dft", "energy_above_hull_meV_per_atom": 7, "magnetic_order": "none"}, "run_times": {"this_property": ["r²SCAN relaxation in a fixed cell for the elastic constants, 13 runs (40 atoms, 48 k-points): from 20 s (1 step) to 43 s (4 steps) on 16 vCPUs (AMD EPYC), summing to 7.8 min."]}}